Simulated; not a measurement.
{"formula": "LiCaN", "space_group": "Pnma", "property": "electric field gradients and quadrupole couplings", "method": {"name": "r²SCAN", "program": "dft", "known_error": "In our tests on 74 crystals, 83 quadrupole couplings of various elements lay typically 10% from the measured ones, and within 25% four times in five, though small ones can be far off."}, "notes": ["The gradients are for atoms at rest. Vzz is the tensor's principal value of largest size. A coupling is the size of eQVzz/h, for the isotope's tabulated quadrupole moment Q (Stone, IAEA, INDC(NDS)-0833, 2021).", "The remaining notes are on the crystal's structure and ground state.", "The gap in r²SCAN is typically 20 to 30% too narrow, by our tests."], "structure": {"cell": {"a": 8.453, "b": 3.643, "c": 5.507}, "sites": [["Li", "4c", 0.047, 0.25, 0.074], ["Ca", "4c", 0.156, 0.25, 0.5255], ["N", "4c", 0.4075, 0.25, 0.7393]], "relaxed_in": "r²SCAN", "starting_structure": "a calculated one from the Materials Project"}, "values": {"sites": {"Li": {"Vzz_1e21_V_per_m2": 0.41, "asymmetry": 0.16, "isotope": "7Li", "quadrupole_coupling_size_MHz": 0.396, "highest_NQR_line_MHz": 0.199}, "Ca": {"Vzz_1e21_V_per_m2": -3.27, "asymmetry": 0.22, "isotope": "43Ca", "quadrupole_coupling_size_MHz": 3.22, "highest_NQR_line_MHz": 0.687}, "N": {"Vzz_1e21_V_per_m2": 1.14, "asymmetry": 0.33, "Vzz_axis": "at 68° to its shortest bond (to Li)", "isotope": "14N", "quadrupole_coupling_size_MHz": 0.563, "highest_NQR_line_MHz": 0.468}}}, "ground_state": {"method": "r²SCAN", "program": "dft", "energy_above_hull_meV_per_atom": 0, "magnetic_order": "none"}, "notes_on_the_results": {"notes": ["By Löwdin's projections, N's p orbital along the axis of Vzz holds 1.50 electrons, and the two across it 1.53 each on average. These counts move charge from anions to cations, so they compare only between sites with like neighbours, and to about 0.03 electron. In our tests an imbalance of under 0.2 electron followed the gradient poorly."]}, "run_times": {"this_property": ["r²SCAN single point with electric field gradients (12 atoms, 240 k-points): 7 s on 4 vCPUs (AMD EPYC).", "r²SCAN single point (12 atoms, 240 k-points): 13 s on 4 vCPUs (AMD EPYC).", "Together these used 80 vCPU-seconds."]}}